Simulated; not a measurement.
{"formula": "LaZrRh", "space_group": "P4/nmm", "property": "Bader charges", "method": {"name": "r²SCAN, with Bader's analysis of the density", "program": "our DFT code", "known_error": "In our tests on over 100 crystals, our DFT code's and VASP's mean charges of an element differed by 0.01 e in the median, and by about 0.3 e at most, in perchlorates, where our DFT code's match a calculation with all the electrons."}, "notes": ["A Bader charge is not an oxidation state: in a salt it's usually smaller, and in an alloy it also counts how the atoms share the space.", "Our own script averages the atoms' charges, and gives any maximum of the density on a bond between two like atoms of a non-metal or metalloid to those atoms.", "Electrons between the atoms, as in an electride, count as an atom's unless the density has a maximum there."], "values": {"mean_charges_e": {"La": 1.05, "Zr": 1.28, "Rh": -2.33}, "mean_basin_volumes_Å3": {"La": 26.5, "Zr": 16.4, "Rh": 31.3}}, "structure": {"origin_choice": 2, "cell": {"a": 4.727, "c": 6.637}, "sites": [["La", "2c", 0.25, 0.25, 0.3829], ["Zr", "2a", 0.75, 0.25, 0], ["Rh", "2c", 0.25, 0.25, 0.8064]], "relaxed_in": "r²SCAN", "starting_structure": "a calculated one from the Open Quantum Materials Database"}, "ground_state": {"method": "r²SCAN", "program": "our DFT code", "energy_above_hull_meV_per_atom": 0, "magnetic_order": "none"}, "run_times": {"this_property": ["Our DFT code, r²SCAN single point with Bader charges (6 atoms, 576 k-points): 20 s on 4 vCPUs (AMD EPYC)."]}}